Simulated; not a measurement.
{"formula": "LiTcO2F4", "space_group": "P-42_1m", "property": "one free layer's structure and bands, and the energy to peel it off the crystal", "method": {"name": "r²SCAN+rVV10, with HSE06 for the gap that is marked so", "program": "dft", "known_error": "In our tests its exfoliation energies lay within the wide scatter of measurements for three crystals and 35% under the one measurement for a fourth, the gaps of 11 monolayers were on average a fifth narrower than tunnelling spectra give on a substrate (which itself narrows them), and the ionisation energies of three dichalcogenides were within 0.15 eV of the usual values on a substrate, so that with the narrow gaps their affinities came out 0.4 to 0.6 eV too large, while wide-gap BN's ionisation energy was 1.5 eV too small. Those tests were all without HSE06."}, "notes": ["The layer's values leave out spin–orbit coupling.", "The shortest contact between the crystal's layers is O–O.", "The layer was relaxed with about 14 Å of vacuum between its images, keeping its symmetry, and wasn't tested for distortions or unstable vibrations. Its cell is converged to about 0.3% by its stress, with any steps made between relaxations in fixed cells.", "The space group and the ground state are the bulk crystal's, as are the sizes of the errors in the later notes, though their warnings about the method hold for the layer too.", "The remaining notes are on the crystal's structure and ground state.", "The gap of a halide in r²SCAN+rVV10 is typically 25 to 35% too narrow, by our tests."], "caution": "Some of these results are doubtful; see the notes after them.", "structure": {"free_layer": {"layer_group_in_its_standard_setting": "p-42_1m", "cell": {"a": 4.627, "b": 4.627, "gamma": 90.0}, "columns": ["element", "x", "y", "height_Å"], "atoms": [["Li", 0.0, 0.5, -0.688], ["Li", 0.5, 0.0, 0.688], ["Tc", 0.5, 0.0, -2.43], ["Tc", 0.0, 0.5, 2.43], ["O", 0.3012, 0.8012, -3.464], ["O", 0.6988, 0.1988, -3.464], ["O", 0.1988, 0.3012, 3.464], ["O", 0.8012, 0.6988, 3.464], ["F", 0.2179, 0.2821, -2.117], ["F", 0.7821, 0.7179, -2.117], ["F", 0.3111, 0.8111, -0.841], ["F", 0.6889, 0.1889, -0.841], ["F", 0.1889, 0.3111, 0.841], ["F", 0.8111, 0.6889, 0.841], ["F", 0.2821, 0.7821, 2.117], ["F", 0.7179, 0.2179, 2.117]], "relaxed_in": "r²SCAN+rVV10"}, "bulk_crystal": {"cell": {"a": 4.627, "c": 8.698}, "sites": [["Li", "2c", 0, 0.5, 0.0793], ["Tc", "2c", 0, 0.5, 0.7211], ["O", "4e", 0.1991, 0.6991, 0.6025], ["F", "4e", 0.189, 0.689, 0.9036], ["F", "4e", 0.2178, 0.7178, 0.2432]], "relaxed_in": "r²SCAN+rVV10", "starting_structure": "a guess, made by putting other elements into another crystal's structure, and relaxing or resizing it with learned potentials"}}, "values": {"exfoliation_energy_meV_per_Å2": 18.7, "exfoliation_energy_meV_per_atom": 25, "layer_band_gap_eV": 2.96, "layer_gap_is_direct": null, "layer_least_direct_gap_eV": 3.02, "layer_least_direct_gap_at": "a point 0.8 of the way from Γ to M", "layer_band_gap_hse06_eV": 4.22, "layer_ionisation_energy_eV": 9.23, "layer_electron_affinity_eV": 6.27, "layer_magnetic_order": "none", "layer_thickness_between_outermost_nuclei_Å": 6.93, "layer_strain_when_freed_percent": 0.0, "layer_spacing_in_the_crystal_Å": 8.7, "shortest_contact_between_layers_Å": 2.96}, "ground_state": {"method": "r²SCAN+rVV10", "program": "dft", "energy_above_hull_meV_per_atom": 0, "magnetic_order": "none"}, "notes_on_the_results": {"notes": ["The layer's gap comes out indirect, with its valence top at a point 0.8 of the way from Γ to X and its conduction bottom at M, but by under 0.1 eV, too little for the method to settle.", "In HSE06, by the DFT code, at the same positions and without spin–orbit coupling, the layer's gap is 4.22 eV, direct or nearly so. The crystal's gap in HSE06 is 4.18 eV."]}, "run_times": {"this_property": ["r²SCAN+rVV10 single point, 7 runs (16 atoms): from 6 s to 19 s (both of those: 100 k-points) on 4 vCPUs, summing to 71 s.", "r²SCAN+rVV10 relaxation in a fixed cell (16 atoms, 25 k-points, cell with vacuum, 4 steps): 14 s on 16 vCPUs (Intel Xeon).", "r²SCAN+rVV10 relaxation in a fixed cell (16 atoms, 25 k-points, cell with vacuum, 7 steps): 14 s on 4 vCPUs (AMD EPYC).", "r²SCAN+rVV10 single point with band energies, 2 runs (16 atoms, 25 k-points, cell with vacuum): 8 s (bands at 25 k-points) and 9 s (bands at 40 k-points) on 16 vCPUs (AMD EPYC).", "HSE06 single point with band energies, 2 runs (16 atoms): 22 s (75 k-points, bands at 4 k-points) and 37 s (36 k-points, bands at 2 k-points) on 16 vCPUs (Intel Xeon).", "Together these used 30 vCPU-minutes."]}}